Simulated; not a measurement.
{"formula": "CaZnSi", "space_group": "P6_3/mmc", "property": "orbital make-up of the electronic states", "method": {"name": "r²SCAN, with Löwdin's projections of the states", "program": "our DFT code", "known_error": "In our tests on 61 crystals, our DFT code and VASP agreed within 0.05 eV on a centre and 1 point on a share nine times in ten, but another choice of orbitals often changes a share by 10 to 60% of itself, and typically moves a centre by 0.1 eV, or by 0.3 for an early metal's d and 0.7 for a metal's p."}, "notes": ["Our DFT code projects the states on free atoms' orbitals, made orthogonal by Löwdin's method, and our own script averages over energy, so counts and shares are approximate.", "A shell's centre is the mean energy of the middle 80% of its filled states, over all its element's atoms, and its marks are the means around their 10% and 90% points. Its count includes its share of the bonds, so a formally empty shell has one too.", "In our tests against measurement (in arXiv:1505.05245 and arXiv:2007.11150), r²SCAN put the d states of Zn and Cd 1.6 to 3.2 eV too high.", "Energies are from the Fermi level, and states are counted down to −17 eV. A shell may have gaps between its marks, so its centre is a mean and needn't be a level. Weight in a distant band can pull a mark far out, and the centre too.", "Densities of states are of both spins, and are converged to about 5%, except beside narrow peaks and in dips. Those at the Fermi level are averaged over about 0.1 eV, so beside a steep edge they take in its tail.", "The rest of the states lies in shells that aren't named, such as most elements' outer s, or in no orbital, as between the atoms. Most metals' empty p shells aren't projected on, so their neighbours' counts and shares take in part of that weight.", "The empty d shell of Ca is projected on for the shares, and not for the counts.", "The d shell of Ca is wide enough to take in part of the neighbours' states, so its weight at the Fermi level can be too high.", "The remaining notes are on the crystal's structure and ground state.", "A crystal with this formula and space group has been made, but this one began from another, predicted structure, and needn't have the same arrangement of atoms."], "values": {"filled_shells": {"Zn 3d": {"electrons_per_atom": 9.9, "centre_eV": -7.56, "lower_mark_eV": -7.9, "upper_mark_eV": -7.2}, "Si 3p": {"electrons_per_atom": 4.2, "centre_eV": -2.16, "lower_mark_eV": -5.3, "upper_mark_eV": -0.6}}, "states_at_the_fermi_level_per_eV_per_atom": 0.26, "mean_states_per_eV_per_atom_in_ranges_from_the_fermi_level": {"−1.5 to 0 eV": 0.46, "−0.3 to 0 eV": 0.21, "0 to 0.3 eV": 0.28, "0 to 1.5 eV": 0.31}, "shares_at_the_fermi_level_percent": {"Ca 3d": 40, "Si 3p": 26, "Zn 3d": 1, "the rest": 32}, "states_at_the_fermi_level_per_eV_per_atom_of_its_element": {"Ca 3d": 0.32, "Zn 3d": 0.01, "Si 3p": 0.21}}, "structure": {"cell": {"a": 4.156, "c": 17.065}, "sites": [["Ca", "2a", 0, 0, 0], ["Ca", "2b", 0, 0, 0.25], ["Zn", "4f", "1/3", "2/3", 0.1251], ["Si", "4f", "1/3", "2/3", 0.6232]], "relaxed_in": "r²SCAN", "starting_structure": "a calculated one from the Alexandria database"}, "ground_state": {"method": "r²SCAN", "program": "our DFT code", "energy_above_hull_meV_per_atom": 23, "magnetic_order": "none"}, "notes_on_the_results": {"notes": ["Within 1.5 eV of the Fermi level the density of states, per eV and atom and averaged over about 0.1 eV, is highest (0.73) at the lower end of that range. Within 1.5 eV of the Fermi level it is lowest (0.20) at −0.20 eV.", "The remaining notes are on the crystal's structure and ground state.", "The crystal lies 23 meV per atom above another structure of this formula, one from the Materials Project in space group P6_3/mmc too but with its atoms arranged differently."]}, "run_times": {"this_property": ["Our DFT code, r²SCAN single point with density of states, 2 runs (12 atoms, 300 k-points, 1,296-point k-mesh for the density of states): 20 to 27 s each on 16 vCPUs (Intel Xeon).", "Of these, the runs added for the analysis of the shells (methods run: r²SCAN) used 7.2 vCPU-minutes.", "Of these, the runs added for the analysis of the Fermi level (methods run: r²SCAN) used 5.3 vCPU-minutes.", "A calculation may also rest on runs that weren't added for it."]}}